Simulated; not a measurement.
{"formula": "NH4Sn(C2O4)F", "space_group": "P2_1/c", "property": "Bader charges", "method": {"name": "r²SCAN+rVV10, with Bader's analysis of the density", "program": "our DFT code", "known_error": "In our tests on over 100 crystals, our DFT code's and VASP's mean charges of an element differed by 0.01 e in the median, and by about 0.3 e at most, in perchlorates, where our DFT code's match a calculation with all the electrons."}, "notes": ["A Bader charge is not an oxidation state: in a salt it's usually smaller, and in an alloy it also counts how the atoms share the space.", "Our own script averages the atoms' charges, and gives any maximum of the density on a bond between two like atoms of a non-metal or metalloid to those atoms.", "The values leave out spin–orbit coupling.", "The remaining notes are on the crystal's structure and ground state.", "The gap in r²SCAN+rVV10 is typically 20 to 30% too narrow, by our tests."], "values": {"mean_charges_e": {"N": -1.19, "H": 0.51, "Sn": 1.52, "C": 1.73, "O": -1.26, "F": -0.79}, "mean_basin_volumes_Å3": {"N": 15.2, "H": 2.5, "Sn": 23.9, "C": 5.1, "O": 15.5, "F": 15.7}}, "structure": {"cell": {"a": 7.956, "b": 9.733, "c": 7.588, "beta": 110.99}, "sites": [["N", "4e", 0.1029, 0.1934, 0.3917], ["H", "4e", -0.019, 0.7422, 0.7097], ["H", "4e", 0.0309, 0.1428, 0.4601], ["H", "4e", 0.1638, 0.1275, 0.3273], ["H", "4e", 0.1973, 0.2447, 0.9872], ["Sn", "4e", 0.3681, 0.6822, -0.0078], ["C", "4e", 0.2762, 0.5195, 0.5571], ["C", "4e", 0.3042, 0.5122, 0.3648], ["O", "4e", 0.2582, 0.0875, 0.1356], ["O", "4e", 0.3231, 0.099, 0.7982], ["O", "4e", 0.275, 0.6405, 0.6218], ["O", "4e", 0.3065, 0.631, 0.2915], ["F", "4e", 0.101, 0.6259, 0.8907]], "relaxed_in": "r²SCAN+rVV10", "starting_structure": "a calculated one from the Materials Project"}, "ground_state": {"method": "r²SCAN+rVV10", "program": "our DFT code", "energy_above_hull_meV_per_atom": 99, "magnetic_order": "none"}, "run_times": {"this_property": ["Our DFT code, r²SCAN+rVV10 single point with Bader charges (52 atoms, 72 k-points): 44 s on 16 vCPUs (Intel Xeon)."]}}